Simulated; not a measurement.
{"formula": "CmTlPo2", "space_group": "R-3m", "property": "band gap", "method": {"name": "HSE06, without phonons or spin–orbit coupling", "program": "dft", "known_error": "We have no test on such magnets, and in our tests on four magnetic dioxides of actinides HSE06 missed the measured gap by 0.3 eV on average."}, "notes": ["Whether the gap is direct is judged in the zone of the magnetic cell, which is twice as large as the crystal's primitive cell and folds its bands.", "Spin–orbit coupling, which is left out, may narrow or close this gap.", "In our tests on 27 insulators with polonium, it took 0.7 eV off the gap in the median, and up to 1.5.", "HSE06 with spin–orbit coupling isn't set up here for magnets.", "The remaining notes are on the crystal's structure and ground state.", "Nearly all the compounds of Cm and Po from which the hull is built are copies of like elements' compounds, so a missing competing phase is likelier than usual.", "The ground state's two gaps alone don't show whether spin–orbit coupling has inverted the bands.", "r²SCAN+rVV10 can choose the wrong magnetic order, or give one to a crystal that really has none."], "structure": {"cell": {"a": 4.575, "c": 24.656}, "sites": [["Cm", "3a", 0, 0, 0], ["Tl", "3b", 0, 0, 0.5], ["Po", "6c", 0, 0, 0.2587]], "relaxed_in": "r²SCAN+rVV10", "starting_structure": "a guess, made by putting other elements into another crystal's structure, with its cell estimated from like compounds, by learned potentials and a fit to DFT's volumes"}, "values": {"band_gap_eV": 0.91, "gap_type": "direct", "least_direct_gap_eV": 0.91, "band_gap_with_spin_orbit_eV": null}, "ground_state": {"method": "r²SCAN+rVV10", "program": "dft", "energy_above_hull_meV_per_atom": 0, "band_gap_eV": 0.8, "band_gap_with_spin_orbit_eV": 0.3, "magnetic_order": "antiferromagnetic"}, "run_times": {"this_property": ["HSE06 single point with band energies (8 atoms, 30 k-points, bands at 8 k-points, spin-polarised): 6.5 min on 16 vCPUs (Intel Xeon).", "PBEsol+U single point (8 atoms, 10 k-points, spin-polarised): 18 s on 4 vCPUs (Intel Xeon).", "HSE06 single point (8 atoms, 30 k-points, spin-polarised): 2.5 min on 16 vCPUs (Intel Xeon).", "Together these used 2.4 vCPU-hours."]}}